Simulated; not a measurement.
{"formula": "Sc11Pt4Al9", "space_group": "Cmmm", "property": "relaxed structure and formation energy", "method": {"name": "r²SCAN", "program": "dft", "known_error": "On alloys and other crystals with few anions or none in our tests, it missed measured formation enthalpies by 0.05 eV per atom and volumes by 1.5% on average. Its competing phases and elements may have used any of our builds. Put on one zero, their energies agreed within 0.13 meV per atom in nine of ten, but about one magnetic run in fifty ended in another state."}, "notes": ["A learned potential took the relaxation's first steps, and DFT finished it. No distortion of lower symmetry was looked for, except any that an order of spins or orbitals brings, so the crystal may be unstable against one.", "The values with spin–orbit coupling rest on a further run, with no atom moved. All the others leave it out.", "The hull is built from a list of measured and predicted phases of these elements, in the same method. Most of those were relaxed by a learned potential and then loosely by DFT, which in a few left the potential's cell as it was.", "In our tests the cohesive energies of 22 transition metals missed by 0.4 eV per atom on average, and a compound carries its elements' errors in proportion.", "The states at the Fermi level are averaged over about 0.1 eV.", "A label such as Sc1 counts that element's sites, in the structure's order.", "The formation energy is relative to hcp Sc (ferromagnetic in r²SCAN, unlike the real metal; the moments lower that metal by about 40 meV per Sc atom), fcc Pt and fcc Al.", "Our list of phases has no other structure of this formula, so none was compared."], "structure": {"cell": {"a": 13.483, "b": 20.35, "c": 3.322}, "sites": [["Sc", "2a", 0, 0, 0], ["Sc", "4g", 0.304, 0, 0], ["Sc", "4i", 0, 0.1611, 0], ["Sc", "4i", 0, 0.3714, 0], ["Sc", "8p", 0.2352, 0.1746, 0], ["Pt", "8q", 0.1568, 0.3974, 0.5], ["Al", "2c", 0.5, 0, 0.5], ["Al", "8q", 0.1027, 0.2649, 0.5], ["Al", "8q", 0.1435, 0.071, 0.5]], "relaxed_in": "r²SCAN", "before_relaxation": {"source": "a calculated one from the Alexandria database", "space_group": "Cmmm", "cell": {"a": 13.531, "b": 20.432, "c": 3.316}, "sites": [["Sc", "2a", 0, 0, 0], ["Sc", "4g", 0.3016, 0, 0], ["Sc", "4i", 0, 0.1609, 0], ["Sc", "4i", 0, 0.3703, 0], ["Sc", "8p", 0.2339, 0.175, 0], ["Pt", "8q", 0.1568, 0.3975, 0.5], ["Al", "2c", 0.5, 0, 0.5], ["Al", "8q", 0.1032, 0.2645, 0.5], ["Al", "8q", 0.1423, 0.0712, 0.5]]}}, "values": {"formation_energy_eV_per_atom": -0.827, "energy_above_hull_meV_per_atom": 5, "cohesive_energy_eV_per_atom": 4.97, "band_gap_eV": 0.0, "states_at_fermi_level_per_eV_per_atom": 0.43, "unenhanced_sommerfeld_coefficient_mJ_per_K2_per_mol_of_atoms": 1.02, "density_g_per_cm3": 5.53, "volume_Å3_per_atom": 18.99, "magnetic_order": "none", "formation_energy_with_spin_orbit_eV_per_atom": -0.823, "band_gap_with_spin_orbit_eV": 0.0, "states_at_fermi_level_with_spin_orbit_per_eV_per_atom": 0.44, "dimensions_of_bonding": 3, "is_polar": false, "nearest_neighbours_Å": {"Sc–Pt": 2.65, "Al–Al": 2.77, "Pt–Al": 2.77, "Sc–Al": 2.93}, "neighbours": {"Sc1": "8 Al at 2.93 Å and 4 Sc (2 at 3.28 and 2 at 3.32 Å) [cuboctahedron]", "Sc2 and Sc4": "4 Pt at 2.72 to 2.74 Å, 6 Al at 3.06 to 3.12 Å and 2 Sc at 3.32 Å", "Sc3": "8 Al (4 at 3.02 and 4 at 3.14 Å) and 5 Sc (2 at 3.18, 1 at 3.28 and 2 at 3.32 Å)", "Sc5": "2 Pt at 2.65 Å (78° apart), 6 Al (2 at 2.96, 2 at 3.01 and 2 at 3.05 Å) and 4 Sc (1 at 3.10, 1 at 3.18 and 2 at 3.32 Å)", "Pt": "6 Sc (2 at 2.65, 2 at 2.72 and 2 at 2.74 Å) and 3 Al (1 at 2.77, 1 at 2.79 and 1 at 2.97 Å)", "Al1": "4 Pt at 2.97 Å and 8 Sc (4 at 3.10 and 4 at 3.12 Å)", "Al2 and Al3": "1 Al at 2.77 to 2.89 Å, 1 Pt at 2.77 to 2.79 Å and 8 Sc at 2.93 to 3.14 Å"}, "shortest_distances_of_other_pairs_Å": {"Pt–Pt": 3.32}, "lowest_mixture_of_other_formulas": [{"formula": "ScAl", "space_group": "Pbam", "share_of_atoms": 0.5, "formation_energy_eV_per_atom": -0.479, "structure_is_from": "OQMD"}, {"formula": "ScPtAl", "space_group": "Pnma", "share_of_atoms": 0.375, "formation_energy_eV_per_atom": -1.232, "structure_is_by_analogy": true}, {"formula": "Sc2Pt", "space_group": "Pnma", "share_of_atoms": 0.125, "formation_energy_eV_per_atom": -1.047, "structure_is_from": "the Materials Project"}], "energy_above_that_mixture_meV_per_atom": 5}, "notes_on_the_results": {"notes": ["The relaxed crystal is itself among the listed phases, one from Alexandria.", "No lower state came from starting with parallel or opposed spins. The first, coarse run had moments, which died in the relaxation."]}, "run_times": {"relaxation_and_ground_state": ["The learned potential PET-MAD, first guess at the structure, which DFT may not use (24 atoms): 11 s on 4 vCPUs (Intel Xeon).", "r²SCAN single point (24 atoms, 24 k-points, spin-polarised): 33 s on 4 vCPUs (AMD EPYC).", "r²SCAN single point, 13 runs: from 8 s (24 atoms, 99 k-points, light settings) to 93 s (48 atoms, 56 k-points, spin-polarised, light settings) on 16 vCPUs (AMD EPYC), summing to 6.4 min.", "r²SCAN relaxation, 2 runs (24 atoms, 99 k-points, spin-polarised, 5 steps): 47 to 53 s each on 16 vCPUs (AMD EPYC).", "r²SCAN single point with band energies (24 atoms, 108 k-points, bands at 111 k-points): 27 s on 16 vCPUs (AMD EPYC).", "r²SCAN single point with density of states (24 atoms, 81 k-points, 648-point k-mesh for the density of states): 20 s on 16 vCPUs (AMD EPYC).", "r²SCAN+SOC single point with density of states (24 atoms, 81 k-points, 648-point k-mesh for the density of states): 88 s on 16 vCPUs (AMD EPYC).", "Together these used 2.8 vCPU-hours."]}}